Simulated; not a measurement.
{"formula": "Hf3V8W", "space_group": "P3m1", "property": "plasma frequency and Fermi velocity", "method": {"name": "r²SCAN", "program": "The DFT code and BoltzTraP2 26.3.1", "known_error": "In our tests on 28 metals, its plasma frequencies missed the measured ones by 13% in the median and were mostly too high, most of all in the magnets Fe and FeSn, at 1.7 and 2.6 times the measured."}, "notes": ["BoltzTraP2 interpolated the bands from 991 irreducible k-points. The sums over the Fermi surface are at 300 K, without spin–orbit coupling. The plasma frequency is Drude's, unscreened. All electrons are taken to have one mean free path λ, which isn't calculated. Correlations that make electrons heavier are left out."], "structure": {"cell": {"a": 5.114, "c": 8.226}, "sites": [["Hf", "1a", 0, 0, 0], ["Hf", "1a", 0, 0, 0.3789], ["Hf", "1b", "1/3", "2/3", 0.5111], ["V", "1c", "2/3", "1/3", 0.4423], ["V", "1c", "2/3", "1/3", 0.9398], ["V", "3d", 0.4962, 0.5038, 0.183], ["V", "3d", 0.8359, 0.1641, 0.6975], ["W", "1b", "1/3", "2/3", 0.8808]], "relaxed_in": "r²SCAN", "starting_structure": "a calculated one from the Alexandria database"}, "values": {"plasma_frequency_eV": 2.41, "rms_fermi_velocity_1e5_m_per_s": 1.48, "resistivity_times_mean_free_path_1e-16_ohm_m2": 13.8, "lowest_plasma_frequency_eV": 2.21, "highest_plasma_frequency_eV": 2.5, "resistivity_times_mean_free_path_along_best_axis_1e-16_ohm_m2": 12.8, "resistivity_times_mean_free_path_along_worst_axis_1e-16_ohm_m2": 16.2}, "ground_state": {"method": "r²SCAN", "program": "dft", "energy_above_hull_meV_per_atom": 33, "magnetic_order": "none"}, "notes_on_the_results": {"notes": ["The plasma frequency is 2.50 eV in the ab plane and 2.21 along c, with a root mean square of 2.41. On their own k-mesh, these sums have 1.58 states per eV and atom at the Fermi level.", "The resistivity times λ is 12.8 × 10⁻¹⁶ Ω m² in the ab plane and 16.2 along c, with a harmonic mean of 13.8."]}, "run_times": {"this_property": ["r²SCAN single point with band energies (12 atoms, 288 k-points, bands at 54 k-points): 69 s on 4 vCPUs (Intel Xeon).", "r²SCAN single point with band energies, 6 runs (12 atoms, 288 k-points): from 24 s (bands at 147 k-points) to 88 s (bands at 991 k-points) on 16 vCPUs, summing to 4.5 min.", "BoltzTraP2, band interpolation and Boltzmann transport, 4 runs (12 atoms): from 5 s (11 bands, 54 irreducible k-points) to 9 s (11 bands, 991 irreducible k-points) on 4 vCPUs (AMD EPYC), summing to 26 s.", "Together these used 79 vCPU-minutes."]}}